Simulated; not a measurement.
{"formula": "CsMn4Cl9", "space_group": "I4_1/a", "property": "refractive index and optical absorption", "method": {"name": "r²SCAN+U+rVV10 by independent particles, moved to HSE06's gap, without excitons, local fields, phonons or spin–orbit coupling", "program": "dft", "known_error": "We have no test on magnets, and in our tests on 54 other crystals with direct gaps over 1.2 eV, it missed the refractive index measured below the gap by 3% on average."}, "notes": ["In a magnet one shift for all transitions is crude, and those within an ion's own shell, which colour many such crystals, are missing.", "The onsets share the error of HSE06's gap. We have no test on such salts of divalent manganese, and in our tests on ten ionic halides without moments, to which it gave 4 to 6 eV, HSE06 was 1.1 to 2.6 eV narrower than the measured band gap.", "The remaining notes are on the crystal's structure and ground state.", "In our tests on five chlorides and bromides, the gap in r²SCAN with a U was up to 1.5 eV too narrow.", "r²SCAN+U+rVV10 can choose the wrong magnetic order, or give one to a crystal that really has none."], "caution": "Some of these results are doubtful; see the notes after them.", "structure": {"origin_choice": 2, "cell": {"a": 11.589, "c": 10.295}, "sites": [["Cs", "4a", 0, 0.25, 0.125], ["Mn", "16f", 0.1039, 0.0431, 0.6319], ["Cl", "4b", 0, 0.25, 0.625], ["Cl", "16f", 0.0971, 0.0428, 0.3808], ["Cl", "16f", 0.1022, 0.051, 0.8706]], "relaxed_in": "r²SCAN+U+rVV10 (U = 1.7 eV on Mn)", "starting_structure": "a calculated one from the Materials Project"}, "values": {"refractive_index_at_long_wavelengths": 1.79, "electronic_permittivity": 3.19, "refractive_index_at_589_nm": 1.81, "birefringence_at_long_wavelengths": 0.001, "birefringence_at_589_nm": 0.001, "abbe_number": 41, "onset_of_direct_absorption_at_1_per_μm_eV": 5.38, "onset_above_band_gap_eV": 0.09, "onset_of_direct_absorption_at_10_per_μm_eV": 5.85, "direct_absorption_at_589_nm_per_μm": 0, "efficiency_of_an_ideal_solar_cell_0.5_μm_thick_by_direct_absorption_percent": 0.0}, "ground_state": {"method": "r²SCAN+U+rVV10", "program": "dft", "energy_above_hull_meV_per_atom": 0, "magnetic_order": "antiferromagnetic"}, "notes_on_the_results": {"notes": ["Every transition is moved up by 0.86 eV, which makes the least direct gap 5.30 eV, as in HSE06. That is also its band gap, to within 0.02 eV.", "The transition across r²SCAN+U+rVV10's least direct gap is forbidden or nearly so: its Kane energy 2|p|²/m is under 0.01 eV. The first transition at that point whose mean Kane energy is 1 eV or more lies 1.10 eV higher.", "Some polarisation reaches 1 per μm at 5.35 eV, and at 5.44 eV all of them do, a spread of 0.08 eV. By axis, it is first reached at 5.36 eV across c and 5.44 eV along c.", "Up to 12 eV, the mean ε₂, smoothed by 0.1 eV, has peaks of 0.62 at 5.8 eV, 1.7 at 6.6 eV and 4.0 at 8.3 eV.", "The order of its spins splits polarisations that the given structure makes alike, so the spread of the onsets is unsure, and the birefringence may owe something to that order."]}, "run_times": {"this_property": ["HSE06 single point with band energies (56 atoms, 4 k-points, bands at 2 k-points, spin-polarised): 71 s on 32 vCPUs (AMD EPYC).", "r²SCAN+U+rVV10 single point with independent-particle optics (56 atoms, 32 k-points, 331 empty bands, k·p interpolation between the k-points, spin-polarised): 2.5 h on 32 vCPUs (AMD EPYC).", "r²SCAN+U+rVV10 single point with independent-particle optics (56 atoms, 32 k-points, 1 k-point for the optics, 205 empty bands, spin-polarised): 5.6 min on 16 vCPUs (AMD EPYC).", "Together these used 81 vCPU-hours."]}}